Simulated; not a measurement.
{"material": "amorphous SiO₂/largely crystalline HfO₂ with an oxide layer of 50% Ge and 50% La", "family": "dipole layers between amorphous silica and largely crystalline hafnia", "design": {"dopant": "Ge", "codopant": "La", "share": 50}, "added_cations_1e14_per_cm2": {"Ge": 3.63, "La": 3.63}, "method": "Learned potentials made this structure. NEP89 quenched the two films, and PET-MAD relaxed them, and then, with every mass set to 25 u, melted the middle of the stack at 5000 K, held it at 3200 K for 4.5 ps, cooled it to 1400 K in 9 ps and then to 100 K, and relaxed it. r²SCAN at 500 eV (PAW, Γ point, dipole correction) then relaxed it for up to 12 steps, towards 0.12 eV/Å. Atoms tagged 0 stayed where the potentials put them, and those tagged 2 moved as one body. The undoped stacks' and crystalline oxides' values were calculated beforehand in the DFT code, with the same PAW files. A threshold shift is the vacuum step of a blank, which is the same stack with a layer of HfO₂, less this stack's.", "check_against_measurements": "This method missed its check: for six elements, differences between mean shifts were 0.32 V off, where 0.25 was allowed and predicting no change gives 0.44. That supports a large change's direction, and not its size. The other quantities are unchecked. No measured shift was compared for Ge.", "limits": "There is no silicon channel, gate metal or fixed charge, and the layer was put at the interface by hand. The potentials have no explicit long-range electrostatics. PET-MAD's energies favour large dipoles more than r²SCAN's do, so it probably exaggerates differences between layers. The slab's free faces can set its gap. The melt's height is fixed by an assumed volume for each oxide, which the added thickness mostly repeats.", "note": "This is one small glass. Its step scatters from glass to glass by 0.6 to 1.2 V, depending on the layer, so only the mean of many is a prediction. A state's shares are as the DFT code divides it among the atoms, and another division would give other shares.", "zero_of_the_shifts": "The blank only adds HfO₂ to HfO₂, which should shift nothing, yet its vacuum step lies 0.26 ± 0.05 V from that of the stack with no layer, for an unknown cause. So the zero of these shifts is unsure by about that much, and those from the blank were mostly more negative than the measured ones.", "threshold_shift_of_all_cells_V": {"mean": -0.325, "standard_error": 0.071, "cells": 128, "mean_from_the_stack_with_no_layer": -0.06}, "r2SCAN": {"vacuum_step_hafnia_less_silica_eV": -0.331, "slab_gap_eV": 3.635, "highest_filled_state_shares": {"O": 0.95, "Si": 0.0, "Hf": 0.04, "La": 0.01, "Ge": 0.0}, "lowest_empty_state_shares": {"O": 0.6, "Si": 0.05, "Hf": 0.09, "La": 0.08, "Ge": 0.19}, "threshold_shift_V": -1.239, "largest_force_left_eV_per_angstrom": 0.116, "dopants": {"Ge": {"effective_coordination_number": 3.95, "oxygen_bond_angstrom": 1.76, "share_of_its_oxygens_on_Si": 0.2, "share_of_its_oxygens_on_Hf": 0.8}, "La": {"effective_coordination_number": 5.02, "oxygen_bond_angstrom": 2.423, "share_of_its_oxygens_on_Si": 0.05, "share_of_its_oxygens_on_Hf": 0.95}}, "Si_O_Si_bridges": 46, "oxygens_on_one_Si": 4, "O_O_bonds": 0}, "structure_from_the_learned_potentials": {"cell_angstrom": [10.5, 10.5, 29.0], "elements": "O Si Si O O Si Si O O Si O O O O O O Si Si O O O O O Si O O O O O Si O O Si Si Si O O O O O Si O Si O O Si O Si O O O O O O Si Si Si O Si O Si O O O O O Si Si Si O O O O O O O Hf O O Hf Hf O Hf O Hf O O Hf O O O Hf O O Hf O Hf O O Hf O O O O Hf O O O Hf Hf O O O Hf O Hf O Hf O O O Hf O Hf O Hf O O O Hf O O Hf O O Hf O Hf O O O Hf O O O O La Ge O O Ge O O O O O O O La Ge Ge La O O O La", "tags": "0111011010010010000011001111000001011000110100110100011000110100110110001221211212112121121222211112112222122112222121112112211212111221221121221111111111111111111111", "positions_angstrom": [[3.617, 1.126, 7.18], [0.023, 2.717, 10.727], [8.088, 1.355, 11.614], [8.016, 0.945, 10.034], [2.63, 7.328, 5.353], [7.28, 6.635, 11.387], [2.686, 1.523, 11.151], [6.095, 4.151, 5.59], [7.857, 8.162, 11.257], [1.507, 3.139, 5.976], [9.418, 0.23, 5.807], [1.771, 8.356, 9.622], [2.141, 4.634, 5.737], [0.182, 6.115, 5.799], [5.924, 2.961, 10.023], [10.441, 2.784, 5.644], [6.279, 2.517, 5.78], [1.749, 6.162, 6.129], [7.219, 9.412, 6.659], [8.988, 1.961, 7.73], [2.406, 10.489, 11.527], [9.837, 9.717, 19.214], [2.459, 2.173, 5.079], [8.832, 9.543, 6.76], [5.149, 4.206, 12.352], [4.349, 8.701, 10.812], [8.313, 5.639, 10.648], [2.154, 7.952, 12.077], [9.32, 8.074, 6.363], [2.61, 7.685, 8.449], [4.846, 8.746, 6.12], [6.202, 2.205, 7.379], [6.778, 5.261, 6.581], [8.964, 8.993, 12.071], [9.443, 6.507, 6.735], [0.03, 1.436, 9.722], [6.703, 1.938, 12.191], [1.699, 2.822, 7.571], [9.465, 6.393, 8.366], [7.808, 2.2, 5.329], [0.98, 7.932, 10.941], [5.855, 6.573, 10.634], [3.26, 8.761, 5.896], [0.298, 6.484, 10.742], [5.09, 1.649, 5.064], [9.194, 1.832, 6.105], [4.045, 2.029, 11.868], [3.262, 9.172, 11.954], [9.324, 9.931, 8.258], [9.309, 2.44, 11.789], [3.969, 6.852, 8.762], [2.619, 8.9, 7.374], [6.53, 4.688, 8.08], [10.345, 9.037, 11.254], [5.477, 2.852, 11.591], [3.077, 2.262, 8.207], [6.088, 8.315, 7.026], [6.265, 6.781, 6.536], [9.713, 5.65, 9.83], [2.896, 1.518, 9.581], [3.602, 1.123, 5.549], [1.488, 2.624, 11.494], [8.343, 5.433, 6.236], [1.749, 6.509, 7.737], [8.428, 10.472, 12.425], [9.261, 8.284, 13.531], [5.746, 3.326, 8.457], [9.212, 0.906, 8.927], [5.042, 7.64, 9.76], [5.972, 8.356, 8.659], [3.092, 10.142, 5.046], [4.138, 3.494, 8.307], [5.528, 1.101, 18.061], [0.305, 7.875, 21.93], [0.354, 9.626, 23.885], [1.561, 2.8, 20.284], [1.72, 9.625, 22.41], [0.771, 1.051, 17.318], [0.661, 5.594, 16.909], [6.968, 2.618, 22.429], [5.274, 7.553, 19.915], [5.557, 0.873, 21.94], [8.348, 9.361, 15.464], [4.28, 3.006, 19.982], [9.56, 4.369, 23.521], [2.931, 8.901, 15.833], [8.412, 9.622, 23.95], [2.793, 4.36, 19.698], [9.507, 3.191, 16.41], [8.08, 4.368, 22.142], [4.058, 3.725, 15.468], [6.968, 6.119, 22.428], [3.155, 9.623, 23.945], [8.414, 6.122, 23.95], [1.719, 2.624, 22.408], [1.38, 6.865, 14.515], [8.136, 8.638, 18.94], [2.69, 3.825, 17.835], [9.719, 2.202, 19.318], [6.972, 9.62, 22.424], [6.32, 7.708, 18.242], [1.078, 3.464, 14.848], [5.598, 2.618, 23.901], [5.553, 4.368, 21.942], [1.718, 6.125, 22.41], [2.834, 7.875, 22.126], [1.589, 8.111, 18.106], [8.083, 7.87, 22.137], [9.558, 7.871, 23.52], [6.036, 4.292, 19.75], [6.783, 6.148, 20.395], [5.554, 7.864, 21.942], [8.413, 2.618, 23.954], [9.561, 0.872, 23.519], [5.599, 6.117, 23.901], [2.021, 7.17, 16.521], [0.303, 4.374, 21.929], [3.915, 2.328, 17.273], [6.686, 2.399, 20.27], [5.474, 3.75, 17.733], [0.356, 2.624, 23.886], [0.252, 1.617, 15.569], [9.487, 5.493, 14.579], [4.302, 4.372, 23.523], [5.598, 9.621, 23.891], [5.001, 5.202, 16.428], [1.507, 6.014, 20.222], [2.837, 0.872, 22.124], [1.612, 9.752, 20.353], [4.302, 7.871, 23.523], [7.662, 9.78, 17.252], [4.579, 6.233, 14.382], [0.862, 0.969, 19.352], [2.833, 4.377, 22.126], [0.354, 6.122, 23.887], [4.763, 0.966, 19.911], [0.308, 0.878, 21.928], [4.303, 0.871, 23.521], [9.057, 0.646, 15.197], [3.03, 1.125, 18.718], [8.085, 0.871, 22.134], [0.596, 8.078, 19.754], [3.156, 2.624, 23.937], [3.156, 6.125, 23.942], [4.455, 9.383, 19.466], [9.773, 8.077, 15.988], [4.982, 9.332, 17.13], [10.168, 7.093, 14.572], [10.283, 4.113, 9.911], [6.963, 9.397, 20.303], [6.268, 6.784, 14.389], [1.498, 0.544, 14.375], [3.834, 6.661, 17.053], [7.835, 4.24, 18.78], [9.368, 7.085, 19.333], [6.589, 8.474, 14.859], [6.752, 5.802, 15.753], [3.895, 9.573, 13.388], [7.926, 2.03, 18.051], [2.986, 10.281, 14.771], [10.446, 4.51, 15.743], [3.244, 4.524, 13.539], [3.98, 0.84, 15.784], [7.14, 6.325, 12.952], [4.355, 5.734, 19.665], [9.835, 4.593, 19.661]]}, "structure_after_r2SCAN": {"cell_angstrom": [10.5, 10.5, 29.0], "elements": "O Si Si O O Si Si O O Si O O O O O O Si Si O O O O O Si O O O O O Si O O Si Si Si O O O O O Si O Si O O Si O Si O O O O O O Si Si Si O Si O Si O O O O O Si Si Si O O O O O O O Hf O O Hf Hf O Hf O Hf O O Hf O O O Hf O O Hf O Hf O O Hf O O O O Hf O O O Hf Hf O O O Hf O Hf O Hf O O O Hf O Hf O Hf O O O Hf O O Hf O O Hf O Hf O O O Hf O O O O La Ge O O Ge O O O O O O O La Ge Ge La O O O La", "tags": "0111011010010010000011001111000001011000110100110100011000110100110110001221211212112121121222211112112222122112222121112112211212111221221121221111111111111111111111", "positions_angstrom": [[3.617, 1.126, 7.18], [0.054, 2.696, 10.734], [8.15, 1.28, 11.651], [8.065, 0.884, 10.066], [2.63, 7.328, 5.353], [7.312, 6.602, 11.41], [2.726, 1.5, 11.155], [6.095, 4.151, 5.59], [7.906, 8.123, 11.344], [1.507, 3.139, 5.976], [9.418, 0.23, 5.807], [1.764, 8.36, 9.606], [2.141, 4.634, 5.737], [0.182, 6.115, 5.799], [5.962, 2.932, 10.005], [10.441, 2.784, 5.644], [6.279, 2.517, 5.78], [1.749, 6.162, 6.129], [7.219, 9.412, 6.659], [8.988, 1.961, 7.73], [2.465, 10.472, 11.55], [10.207, 9.361, 19.245], [2.459, 2.173, 5.079], [8.832, 9.543, 6.76], [5.271, 4.138, 12.367], [4.362, 8.692, 10.781], [8.331, 5.622, 10.628], [2.184, 7.951, 12.062], [9.32, 8.074, 6.363], [2.61, 7.685, 8.449], [4.846, 8.746, 6.12], [6.202, 2.205, 7.379], [6.778, 5.261, 6.581], [9.041, 8.927, 12.153], [9.443, 6.507, 6.735], [0.056, 1.441, 9.695], [6.742, 1.846, 12.179], [1.699, 2.822, 7.571], [9.465, 6.393, 8.366], [7.808, 2.2, 5.329], [1.006, 7.938, 10.944], [5.894, 6.577, 10.632], [3.26, 8.761, 5.896], [0.311, 6.495, 10.728], [5.09, 1.649, 5.064], [9.194, 1.832, 6.105], [4.097, 2.004, 11.842], [3.314, 9.145, 11.961], [9.324, 9.931, 8.258], [9.347, 2.393, 11.791], [3.969, 6.852, 8.762], [2.619, 8.9, 7.374], [6.53, 4.688, 8.08], [10.374, 9.036, 11.263], [5.547, 2.796, 11.58], [3.077, 2.262, 8.207], [6.088, 8.315, 7.026], [6.265, 6.781, 6.536], [9.735, 5.642, 9.832], [2.908, 1.511, 9.577], [3.602, 1.123, 5.549], [1.517, 2.58, 11.494], [8.343, 5.433, 6.236], [1.749, 6.509, 7.737], [8.508, 10.417, 12.493], [9.436, 8.159, 13.564], [5.746, 3.326, 8.457], [9.228, 0.901, 8.934], [5.056, 7.624, 9.76], [5.972, 8.356, 8.659], [3.092, 10.142, 5.046], [4.138, 3.494, 8.307], [5.885, 0.796, 18.141], [0.701, 7.488, 21.995], [0.75, 9.239, 23.95], [1.968, 2.423, 20.354], [2.116, 9.238, 22.475], [1.102, 0.793, 17.364], [1.042, 5.394, 16.824], [7.365, 2.231, 22.494], [5.693, 7.193, 19.974], [5.954, 0.486, 22.005], [8.569, 9.183, 15.514], [4.65, 2.659, 19.976], [9.956, 3.982, 23.586], [3.284, 8.708, 15.863], [8.809, 9.235, 24.015], [3.158, 4.027, 19.791], [9.859, 2.994, 16.485], [8.476, 3.981, 22.207], [4.35, 3.521, 15.589], [7.365, 5.732, 22.493], [3.552, 9.236, 24.01], [8.81, 5.735, 24.015], [2.116, 2.237, 22.473], [1.611, 6.805, 14.512], [8.527, 8.265, 18.935], [2.98, 3.502, 17.937], [10.114, 1.842, 19.407], [7.368, 9.233, 22.489], [6.675, 7.362, 18.261], [1.341, 3.259, 14.817], [5.995, 2.231, 23.966], [5.949, 3.98, 22.007], [2.115, 5.738, 22.475], [3.231, 7.488, 22.191], [1.888, 7.827, 18.107], [8.479, 7.483, 22.202], [9.955, 7.484, 23.585], [6.415, 3.93, 19.813], [7.181, 5.776, 20.448], [5.95, 7.476, 22.007], [8.809, 2.231, 24.019], [9.957, 0.484, 23.584], [5.996, 5.729, 23.966], [2.384, 6.964, 16.511], [0.699, 3.986, 21.994], [4.276, 2.061, 17.394], [7.042, 2.01, 20.331], [5.826, 3.492, 17.788], [0.752, 2.237, 23.951], [0.556, 1.407, 15.65], [9.773, 5.314, 14.579], [4.698, 3.985, 23.588], [5.994, 9.233, 23.956], [5.328, 4.972, 16.534], [1.88, 5.672, 20.276], [3.233, 0.485, 22.189], [1.99, 9.376, 20.408], [4.698, 7.484, 23.588], [7.955, 9.533, 17.326], [4.733, 6.105, 14.517], [1.265, 0.609, 19.416], [3.229, 3.99, 22.191], [0.751, 5.735, 23.952], [5.146, 0.63, 20.004], [0.704, 0.491, 21.993], [4.699, 0.484, 23.586], [9.352, 0.448, 15.304], [3.396, 0.757, 18.775], [8.482, 0.483, 22.199], [0.973, 7.715, 19.805], [3.552, 2.236, 24.002], [3.552, 5.738, 24.007], [4.879, 9.051, 19.582], [9.94, 7.871, 16.047], [5.305, 9.078, 17.247], [10.394, 6.945, 14.618], [10.321, 4.108, 9.935], [7.402, 8.951, 20.355], [6.416, 6.642, 14.449], [1.837, 0.4, 14.448], [4.156, 6.424, 17.165], [8.2, 3.843, 18.862], [9.751, 6.724, 19.359], [6.772, 8.321, 14.937], [7.014, 5.616, 15.729], [4.062, 9.469, 13.346], [8.327, 1.635, 18.136], [3.314, 10.115, 14.841], [10.73, 4.313, 15.735], [3.427, 4.324, 13.698], [4.344, 0.637, 15.843], [7.202, 6.222, 12.954], [4.744, 5.381, 19.729], [10.188, 4.231, 19.761]]}, "run_times": ["melt and quench of 2 cells with the learned potential PET-MAD, 64 runs (166 atoms): 2,904 to 7,029 s each on 4 vCPUs (AMD EPYC, Intel Xeon).", "r²SCAN relaxation, 128 runs (166 atoms): 100 to 1,535 s each on 16 vCPUs (AMD EPYC, Intel Xeon).", "HSE06 single point, 4 runs (166 atoms): 404 to 807 s each on 16 vCPUs (AMD EPYC, Intel Xeon)."]}